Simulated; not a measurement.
{"formula": "WFe2Ni6", "space_group": "C2/m", "property": "orbital make-up of the electronic states", "method": {"name": "r²SCAN, with Löwdin's projections of the states", "program": "our DFT code", "known_error": "In our tests on 61 crystals, our DFT code and VASP agreed within 0.05 eV on a centre and 1 point on a share nine times in ten, but another choice of orbitals often changes a share by 10 to 60% of itself, and typically moves a centre by 0.1 eV, or by 0.3 for an early metal's d and 0.7 for a metal's p."}, "notes": ["Our DFT code projects the states on free atoms' orbitals, made orthogonal by Löwdin's method, and our own script averages over energy, so counts and shares are approximate.", "A shell's centre is the mean energy of the middle 80% of its filled states, over all its element's atoms, and its marks are the means around their 10% and 90% points. Its count includes its share of the bonds, so a formally empty shell has one too.", "Energies are from the Fermi level, and states are counted down to −12 eV, or −17 for W 5d. A shell may have gaps between its marks, so its centre is a mean and needn't be a level. Weight in a distant band can pull a mark far out, and the centre too.", "Densities of states are of both spins, and are converged to about 5%, except beside narrow peaks and in dips. Those at the Fermi level are averaged over about 0.1 eV, so beside a steep edge they take in its tail.", "The rest of the states lies in shells that aren't named, such as most elements' outer s, or in no orbital, as between the atoms. Most metals' empty p shells aren't projected on, so their neighbours' counts and shares take in part of that weight.", "These states are calculated without spin–orbit coupling, which would split W 5d.", "The remaining notes are on the crystal's structure and ground state.", "r²SCAN puts the magnetic metals Cr, Fe and Co too low in energy beside many of their compounds, so one that has been made can seem unstable, most of all where that element is among its competing phases.", "r²SCAN can give a metal moments that are too large, or that the real one lacks, and can choose the wrong order."], "values": {"filled_shells": {"W 5d": {"electrons_per_atom": 5.1, "centre_eV": -3.58, "lower_mark_eV": -5.5, "upper_mark_eV": -0.8}, "Fe 3d": {"electrons_per_atom": 6.7, "centre_eV": -3.16, "lower_mark_eV": -5.1, "upper_mark_eV": -0.9}, "Ni 3d": {"electrons_per_atom": 8.8, "centre_eV": -2.24, "lower_mark_eV": -4.2, "upper_mark_eV": -0.8}}, "states_at_the_fermi_level_per_eV_per_atom": 0.9, "mean_states_per_eV_per_atom_in_ranges_from_the_fermi_level": {"−1.5 to 0 eV": 1.48, "−0.3 to 0 eV": 0.95, "0 to 0.3 eV": 0.86, "0 to 1.5 eV": 0.81}, "shares_at_the_fermi_level_percent": {"Ni 3d": 60, "Fe 3d": 19, "W 5d": 11, "the rest": 10}, "states_at_the_fermi_level_per_eV_per_atom_of_its_element": {"W 5d": 0.9, "Fe 3d": 0.76, "Ni 3d": 0.81}}, "structure": {"cell": {"a": 10.692, "b": 3.531, "c": 5.675, "beta": 108.14}, "sites": [["W", "2a", 0, 0, 0], ["Fe", "4i", 0.44, 0, 0.6568], ["Ni", "4i", 0.112, 0, 0.6667], ["Ni", "4i", 0.2239, 0, 0.3334], ["Ni", "4i", 0.3312, 0, 0.9941]], "relaxed_in": "r²SCAN", "starting_structure": "a calculated one from the Alexandria database"}, "ground_state": {"method": "r²SCAN", "program": "our DFT code", "energy_above_hull_meV_per_atom": 155, "magnetic_order": "ferromagnetic"}, "notes_on_the_results": {"notes": ["Within 1.5 eV of the Fermi level the density of states, per eV and atom and averaged over about 0.1 eV, is highest (2.34) at the lower end of that range. Within 1.5 eV of the Fermi level it is lowest (0.71) at +1.30 eV."]}, "run_times": {"this_property": ["Our DFT code, r²SCAN single point with density of states (9 atoms, 847 k-points, 4,800-point k-mesh for the density of states, spin-polarised): 2.7 min on 16 vCPUs (AMD EPYC)."]}}